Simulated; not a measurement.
{"formula": "WSe2", "space_group": "P6_3/mmc", "property": "Bader charges", "method": {"name": "r²SCAN+rVV10, with Bader's analysis of the density", "program": "our DFT code", "known_error": "In our tests on over 100 crystals, our DFT code's and VASP's mean charges of an element differed by 0.01 e in the median, and by about 0.3 e at most, in perchlorates, where our DFT code's match a calculation with all the electrons."}, "notes": ["A Bader charge is not an oxidation state: in a salt it's usually smaller, and in an alloy it also counts how the atoms share the space.", "Our own script averages the atoms' charges, and gives any maximum of the density on a bond between two like atoms of a non-metal or metalloid to those atoms.", "The values leave out spin–orbit coupling.", "The remaining notes are on the crystal's structure and ground state.", "The gap in r²SCAN+rVV10 is typically 20 to 30% too narrow, by our tests."], "values": {"mean_charges_e": {"W": 1.17, "Se": -0.59}, "mean_basin_volumes_Å3": {"W": 14.2, "Se": 23.9}}, "structure": {"cell": {"a": 3.3, "c": 13.15}, "sites": [["W", "2c", "1/3", "2/3", 0.25], ["Se", "4f", "1/3", "2/3", 0.6233]], "relaxed_in": "r²SCAN+rVV10", "starting_structure": "a measured one from the Crystallography Open Database"}, "ground_state": {"method": "r²SCAN+rVV10", "program": "our DFT code", "energy_above_hull_meV_per_atom": 0, "magnetic_order": "none"}, "run_times": {"this_property": ["Our DFT code, r²SCAN+rVV10 single point with Bader charges (6 atoms, 363 k-points): 8 s on 4 vCPUs (AMD EPYC)."]}}